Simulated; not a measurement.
{"formula": "PbBiO2Cl", "space_group": "Cmcm", "property": "a U for most anions' p and metals' d shells, and the gap", "method": {"name": "ACBN0, starting from the crystal as relaxed in r²SCAN", "program": "Octopus 16.4; Quantum ESPRESSO 7.5", "run_in": "PBEsol+U by ACBN0", "as_run": ["Octopus calculated a U, less its J, for each shell below, from its own orbitals and occupations by ACBN0, self-consistently in PBEsol, without spin or spin–orbit coupling and with no atom moved."], "by_quantity": ["band gap: PBEsol with ACBN0's U's"], "in_general": "ACBN0 gives most anions' p shells and most metals' filled or filling d shells a U, from their Hartree–Fock energy, self-consistently in PBEsol without spin–orbit coupling. Its orbitals aren't orthogonalised, which can change gaps by 1 eV. A magnet starts from its ground state's order, and its orbitals' states aren't searched. On 67 crystals, four magnetic, our tests missed measured gaps by 0.5 eV on average, and by up to 2.4. Octopus calculates the U's and the bands, and Quantum ESPRESSO checks the gap with the same U's. Our own scripts read the gaps from them."}, "notes": ["Octopus calculated a U, less its J, for each shell below, from its own orbitals and occupations by ACBN0, self-consistently in PBEsol, without spin or spin–orbit coupling and with no atom moved.", "The band edges were sought on the k-mesh, and at the ground state's own edges and nearest valleys."], "values": {"band_gap_by_ACBN0_in_eV": 2.57, "mean_U_of_the_most_electronegative_anion's_p_shell_by_ACBN0_in_eV": 4.3}, "structure": {"cell": {"a": 5.649, "b": 12.501, "c": 5.592}, "sites": [["Pb", "4c", 0, 0.1064, 0.25], ["Bi", "4c", 0, 0.4118, 0.25], ["O", "8e", 0.2634, 0, 0], ["Cl", "4c", 0, 0.7549, 0.25]], "relaxed_in": "r²SCAN", "starting_structure": "a measured one from the Crystallography Open Database"}, "notes_on_the_results": {"notes": ["Hubbard U: Bi 5d 15.49, Pb 5d 14.40, Cl 3p 1.94 and O 2p 4.28 eV. No other shell gets one. A state counts towards a U by its share on that shell, so the U is smaller, often by half, where the shell's band mixes with another.", "Band gap: those U's give 2.57 eV (Quantum ESPRESSO, which checks it, gives 2.57 eV). It is indirect, and the least direct one is 2.72 eV. In plain PBEsol, on the same structure, the gap is 1.99 eV."]}, "run_times": {"this_calculation": ["Octopus, PBEsol ACBN0 self-consistent DFT+U ground state with a second run without U (10 atoms, 32 k-points, 34×34×40 real-space grid): 15 min on 16 vCPUs (AMD EPYC)."]}}